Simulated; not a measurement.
{"formula": "NaSr3NbO6", "space_group": "R-3c", "property": "Seebeck coefficient against doping and temperature", "of": {"carriers": "holes"}, "method": {"name": "Boltzmann equation at a constant relaxation time, on HSE06's bands with spin–orbit coupling, as our own script fitted them to its levels and r²SCAN's", "program": "The DFT code and BoltzTraP2 26.3.1", "known_error": "In our only tests with gaps over 1 eV in r²SCAN, on three oxides and TiCoSb, whose gaps reach 2.2 eV, it fell short of all 14 measured coefficients, typically by a third."}, "notes": ["BoltzTraP2 interpolated the bands from 94 k-points that symmetry leaves distinct, and misses further points near the edges by about 3 meV.", "Each mass is that of one parabolic band with as many holes and the same conductivity or Seebeck coefficient.", "The values without an axis are for grains of all orientations side by side.", "While one sign of carrier conducts, the coefficient depends on how the relaxation time changes with energy, and not on its length. The second set of values has scattering in proportion to the density of states, which in doped crystals missed measurements by more, nearly always falling short, and sometimes had the wrong sign.", "Doping only moves the Fermi level in the static crystal's bands, which is crude at 10²¹ per cm³. Phonon drag and polarons are left out, and whether the crystal can be so doped or so heated isn't calculated.", "The remaining notes are on the crystal's structure and ground state.", "In a wide-gap oxide of Ti, V, Nb, Ta, Mo or W, the gap in r²SCAN is typically 0 to 15% below the measured edge of absorption, by our tests."], "caution": "Some of these results are doubtful; see the notes after them.", "structure": {"cell": {"a": 9.781, "c": 11.579}, "sites": [["Na", "6a", 0, 0, 0.25], ["Sr", "18e", 0.3522, 0, 0.25], ["Nb", "6b", 0, 0, 0], ["O", "36f", 0.0256, 0.1792, 0.4004]], "relaxed_in": "r²SCAN", "starting_structure": "a calculated one from the Materials Project"}, "values": {"net_doping_per_cm3": [1e+18, 1e+19, 1e+20, 1e+21], "seebeck_coefficient_microvolt_per_K": {"300 K": [730, 532, 335, 146], "600 K": [808, 610, 412, 217], "900 K": [853, 655, 457, 260]}, "seebeck_coefficient_with_scattering_by_density_of_states_microvolt_per_K": {"300 K": [671, 473, 276, 94], "600 K": [759, 561, 363, 170], "900 K": [813, 614, 416, 221]}, "seebeck_coefficient_by_axis_microvolt_per_K": {"a": {"300 K": [734, 535, 338, 150], "600 K": [812, 614, 416, 221], "900 K": [856, 658, 459, 263]}, "c": {"300 K": [725, 526, 329, 141], "600 K": [802, 603, 405, 210], "900 K": [848, 650, 452, 256]}}, "conductivity_over_relaxation_time_1e18_per_ohm_m_s": {"300 K": [0.0075, 0.075, 0.74, 6.4], "600 K": [0.0045, 0.045, 0.45, 4.1], "900 K": [0.0032, 0.032, 0.32, 3.0]}, "conductivity_over_relaxation_time_by_axis_1e18_per_ohm_m_s": {"a": {"300 K": [0.0068, 0.068, 0.67, 5.9], "600 K": [0.0043, 0.043, 0.42, 3.9], "900 K": [0.0031, 0.031, 0.3, 2.9]}, "c": {"300 K": [0.0089, 0.088, 0.87, 7.3], "600 K": [0.0051, 0.051, 0.5, 4.5], "900 K": [0.0035, 0.035, 0.35, 3.3]}}, "fermi_level_below_the_valence_band_top_eV": {"300 K": [-0.16, -0.1, -0.04, 0.03], "600 K": [-0.39, -0.27, -0.15, -0.02], "900 K": [-0.63, -0.45, -0.28, -0.09]}, "conductivity_mass_in_electron_masses": {"300 K": [3.7, 3.8, 3.8, 4.4], "600 K": [6.2, 6.2, 6.3, 6.9], "900 K": [8.8, 8.8, 8.8, 9.4]}, "seebeck_mass_in_electron_masses": {"300 K": [6.3, 6.2, 6.2, 5.9], "600 K": [5.7, 5.7, 5.7, 5.6], "900 K": [5.4, 5.4, 5.4, 5.3]}, "highest_power_factor_over_relaxation_time_1e10_W_per_m_K2_s": {"300 K": 14, "600 K": 19, "900 K": 20}, "doping_at_that_power_factor_per_cm3": {"300 K": 7e+20, "600 K": 1e+21, "900 K": 1e+21}, "seebeck_coefficient_at_that_power_factor_microvolt_per_K": {"300 K": 176, "600 K": 217, "900 K": 260}, "gap_of_these_bands_eV": 4.92}, "ground_state": {"method": "r²SCAN", "program": "dft", "energy_above_hull_meV_per_atom": 0, "magnetic_order": "none"}, "notes_on_the_results": {"notes": ["The bands are r²SCAN's, corrected by a fit to HSE06's own levels at 36 k-points. Near the edges the fit misses a point that is left out of it by about 2 meV, on average.", "The bands have a gap of 4.92 eV, against a gap of 3.88 eV in r²SCAN with spin–orbit coupling.", "Within 0.3 eV of their top, the valence bands have maxima at the zone-boundary point k = (0.5, 0.5, 0) (3 valleys), at a point near k = (0, 0, 1.25) (2 valleys, 0.03 eV lower), at the zone-boundary point k = (0, 1, 0.5) (one valley, 0.04 eV lower), at a point near k = (0, 0, 0.9) (2 valleys, 0.09 eV lower) and further off at other points. Here k is in the reciprocal axes of the conventional cell. Valleys with a barrier of under 15 meV between them count as one.", "The highest power factor is sought among the dopings of 10¹⁷ to 10²¹ per cm³ that give the coefficient the carriers' own sign, and leave the Fermi level within 0.5 eV of the gap. At 600 and 900 K it is still rising at one of those limits."]}, "run_times": {"this_property": ["r²SCAN+SOC single point with band energies, 5 runs (22 atoms, 32 k-points): from 12 s (bands at 6 k-points) to 44 s (bands at 53 k-points) on 16 vCPUs (AMD EPYC), summing to 2.2 min.", "Gaussian-process model of a hybrid's correction to the bands, 3 runs: 1 to 2 s each on 4 vCPUs (AMD EPYC), summing to 5 s.", "HSE06+SOC single point with band energies, 5 runs (22 atoms, 3×3×3 k-mesh, bands at 6 k-points, light settings): 87 s to 2.1 min each on 32 vCPUs, summing to 8.8 min.", "BoltzTraP2, band interpolation and Boltzmann transport (22 atoms, 22 bands, 94 irreducible k-points): 5 s on 4 vCPUs (AMD EPYC).", "BoltzTraP2, band interpolation and search for valleys (22 atoms, 22 bands, 94 irreducible k-points): 2 s on 4 vCPUs (AMD EPYC).", "Together these used 5.3 vCPU-hours."]}}